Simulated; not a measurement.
{"formula": "SrScRh6B4", "space_group": "Pmmm", "property": "magnetic ground state among collinear orders", "method": {"name": "r²SCAN", "program": "dft", "known_error": "On metals with no moment on V to Ni or in an f shell in our tests, it told rightly whether a magnet has a net moment or is an antiferromagnet in 4 of 7, gave moments to 7 of 18 that have no magnetic order, and made weak magnets' moments several times too large. Its competing phases and elements may have used any of our builds. Put on one zero, their energies agreed within 0.13 meV per atom in nine of ten, but about one magnetic run in fifty ended in another state."}, "notes": ["The moments are spins alone, and a site's is that within a sphere whose radius is about 0.4 of its atom's shortest bond.", "The polarisation is averaged over about 0.1 eV."], "caution": "Some of these results are doubtful; see the notes after them.", "structure": {"cell": {"a": 2.912, "b": 5.571, "c": 9.621}, "sites": [["Sr", "1a", 0, 0, 0], ["Sc", "1g", 0, 0.5, 0.5], ["Rh", "1d", 0.5, 0, 0.5], ["Rh", "1f", 0.5, 0.5, 0], ["Rh", "4v", 0.5, 0.2582, 0.2617], ["B", "2q", 0, 0, 0.3321], ["B", "2r", 0, 0.5, 0.1665]], "relaxed_in": "r²SCAN", "starting_structure": "a calculated one, made by putting other elements into a structure from the Materials Project or the Crystallography Open Database and relaxing it with the learned potential PET-OMat"}, "values": {"magnetic_order": "ferromagnetic", "kind_of_order_is_decided_in_this_method": false, "net_moment_μB_per_formula_unit": 0.27, "magnetisation_T": 0.02, "site_moments_μB": {"Sc": 0.21}, "spin_polarisation_at_fermi_level_percent": 9, "list_of_orders": [{"order": "spins opposed in none of the Sc–Sc pairs at 5.57 Å and all at 9.62 Å", "energy_meV_per_magnetic_atom": -0.1}, {"order": "parallel spins", "energy_meV_per_magnetic_atom": 0}, {"order": "spins opposed in all of the Sc–Sc pairs at 5.57 Å and all at 9.62 Å", "energy_meV_per_magnetic_atom": 0.2}, {"order": "spins opposed in all of the Sc–Sc pairs at 5.57 Å and none at 9.62 Å", "energy_meV_per_magnetic_atom": 0.3}]}, "ground_state": {"method": "r²SCAN", "program": "dft", "energy_above_hull_meV_per_atom": 15}, "notes_on_the_results": {"notes": ["By their coarse meshes of k-points, the list's energies can be several meV off.", "The magnetic order is undecided, since the lowest states are too close to rank with confidence. The values are for one of them. DFT often gives a metal weak moments that the real one lacks, so this one's may not be real.", "This is the lowest state found from ten collinear starts. The list's distances and energies, per Sc, are from rougher runs with fewer k-points, on the structure relaxed from parallel spins. With the two compared states relaxed and with the full k-points, the best other state lies 0.1 meV per Sc higher. The list leaves out the state without moments, which lies at +23."]}}